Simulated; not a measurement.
{"material": "Rh(111) on ZrO₂(001) (baddeleyite structure)", "family": "metal films on oxides and halides", "design": {"metal": "Rh(111)", "substrate": "ZrO2(001)"}, "interface": "Rh(111) on ZrO₂(001) (baddeleyite structure)", "metal_structure": "fcc", "model": "A clean film on a clean face, at 0 K. It is strained to a common cell with at least six of its atoms to a layer, and never to a smaller one or a multiple of that, even where the two lattices match, so it usually meets the face at many different sites. The work of adhesion is the work to part them, or twice the metal's surface energy if that is less. The contact angle follows from it by the Young–Dupré equation.", "method": "r²SCAN+rVV10 with PAW at 450 eV, in the DFT code. The learned potential PET-MAD searched for the face's reconstruction and the film's placing, and DFT relaxed the lowest that it found, with the ceramic's lower half held and the film's outer layers rigid. There is no dipole correction. Each material's crystal and surface energy, and an insulator's band edges, were calculated once beforehand, and aren't among this design's timed runs.", "check_against_measurements": {"summary": "The work of adhesion was compared with published wetting, mostly read at second hand (Harding 1970, Ogino 1973, Li 1992, Gladkikh 2015, and others). Nearly all is of liquid drops, whose works were divided by 0.78, the median ratio of the liquids' measured tensions to the calculated surface energies. On 46 pairs, changes were 0.73 J/m² off, against 0.84 for predicting none, but changes of substrate alone were no better than predicting none, and Fe, Co and Ni on silica came out about 1 J/m² too low. So the least change is supported only for a change of metal. A single contact angle, fitted to all pairs, does better, at 0.60. Pairs that reacted in the laboratory were left out, though some are allowed here, such as Ti on MgO. The angle was not scored, and the height and the barrier are unchecked. Three pairs that were found later, on Y₂O₃ and BaTiO₃, were missed by 0.4 to 0.6 J/m², and leave those figures nearly as they are. Only 16 of the listed crystals were compared, so the rest are unchecked, as are films of Sb, Bi and compounds.", "properties": {"work of adhesion": {"bar": "missed, with an error in a change of 0.73 J/m² where at most 0.45 was allowed, and 73% of signs right where 80% were needed", "least_change_taken_as_resolved": "0.8 J/m²"}}, "failed": {"a work of adhesion's change between two substrates": "an error in a change of 0.68 J/m², against a bar of 0.45 and 0.60 for predicting no change"}}, "work_of_adhesion_J_per_m2": 1.58, "work_to_part_J_per_m2": 1.58, "work_to_part_before_sides_relax_J_per_m2": 1.85, "work_to_part_by_PET_MAD_J_per_m2": 1.09, "given_back_as_sides_relax_J_per_m2": {"film": 0.09, "ceramic": 0.18}, "contact_angle_degrees": 114, "metal_surface_energy_J_per_m2": 2.67, "ceramic_surface_energy_mean_of_both_faces_J_per_m2": 1.85, "first_layer_above_highest_ceramic_atom_angstrom": 1.83, "first_layer_to_nearest_ceramic_atom": {"Rh–O": {"least_angstrom": 1.99, "mean_angstrom": 2.52, "film_atoms": 13, "film_atoms_near_the_least": 6, "near_means_within_angstrom": 0.35}, "Rh–Zr": {"least_angstrom": 2.86, "mean_angstrom": 3.17, "film_atoms": 13, "film_atoms_near_the_least": 9, "near_means_within_angstrom": 0.35}}, "in_the_top_angstrom_of_a_cell_of_the_bare_face": "2 O and 1 Zr", "area_angstrom2": 80.5, "film_principal_strains": [0.0502, -0.0507], "angle_as_laid_between_film_shortest_in_plane_bond_and_face_shortest_repeat_degrees": 8.3, "k_mesh": [4, 3, 1], "electron_barrier_with_HSE06_edges_eV": 1.74, "ceramic_HSE06_gap_on_its_mesh_eV": 5.23, "barrier_range_over_the_middle_atoms_eV": 0.48, "barrier_definition": "The bulk's HSE06 conduction edge, lined up on the electrostatic potential at the slab's middle atoms, less the slab's r²SCAN+rVV10 Fermi level. The range is the span of those atoms' line-ups. That span is between single sites of a thin, relaxed slab, and isn't the mean's error. In 173 test designs the innermost atoms alone moved the mean by at most about 0.25 eV.", "bulk_HSE06_and_r2SCAN_edges_seconds_on_16_CPUs": 103, "crystals": ["ZrO₂ is indexed in P21/c, with a = 5.131 Å, b = 5.232 Å, c = 5.290 Å, β = 99.2°, as DFT relaxed it."], "structure_relaxed_by_PET_MAD": {"cell_angstrom": [[5.131, 5.232, 0.0], [-10.261, 5.232, 0.0], [0.0, 0.0, 29.412]], "elements": ["O", "O", "O", "O", "O", "O", "Zr", "Zr", "Zr", "Zr", "Zr", "Zr", "O", "O", "O", "O", "O", "O", "O", "O", "O", "O", "O", "O", "Zr", "Zr", "Zr", "Zr", "Zr", "Zr", "O", "O", "O", "O", "O", "O", "O", "O", "O", "O", "O", "O", "Zr", "Zr", "Zr", "Zr", "Zr", "Zr", "O", "O", "O", "O", "O", "O", "O", "O", "O", "O", "O", "O", "Zr", "Zr", "Zr", "Zr", "Zr", "Zr", "O", "O", "O", "O", "O", "O", "Rh", "Rh", "Rh", "Rh", "Rh", "Rh", "Rh", "Rh", "Rh", "Rh", "Rh", "Rh", "Rh", "Rh", "Rh", "Rh", "Rh", "Rh", "Rh", "Rh", "Rh", "Rh", "Rh", "Rh", "Rh", "Rh", "Rh", "Rh", "Rh", "Rh", "Rh", "Rh", "Rh", "Rh", "Rh", "Rh", "Rh", "Rh", "Rh", "Rh", "Rh", "Rh", "Rh", "Rh", "Rh", "Rh", "Rh", "Rh", "Rh", "Rh", "Rh", "Rh"], "positions_angstrom": [[-3.629, 6.755, 5.5], [-8.759, 6.755, 5.5], [1.502, 6.755, 5.5], [-6.431, 4.196, 5.853], [3.831, 4.196, 5.853], [-1.3, 4.196, 5.853], [-4.851, 5.473, 6.418], [-9.981, 5.473, 6.418], [0.28, 5.473, 6.418], [-2.474, 8.018, 6.655], [2.656, 2.786, 6.655], [-2.474, 2.786, 6.655], [-0.965, 6.784, 7.164], [-6.096, 6.784, 7.164], [-0.965, 1.551, 7.164], [-4.058, 9.145, 7.59], [1.073, 3.913, 7.59], [-4.058, 3.913, 7.59], [-3.7, 6.456, 8.071], [-8.831, 6.456, 8.071], [1.43, 6.456, 8.071], [-6.849, 3.55, 8.598], [3.413, 3.55, 8.598], [-1.718, 3.55, 8.598], [-0.045, 7.626, 9.004], [-5.176, 7.626, 9.004], [-0.045, 2.394, 9.004], [-8.047, 4.996, 9.369], [2.214, 4.996, 9.369], [-2.917, 4.996, 9.369], [-1.259, 6.177, 9.763], [-6.39, 6.177, 9.763], [-1.259, 0.945, 9.763], [-4.507, 9.114, 10.402], [0.624, 3.881, 10.402], [-4.507, 3.881, 10.402], [-4.042, 6.568, 10.741], [1.088, 1.333, 10.734], [1.071, 6.561, 10.755], [-7.259, 4.277, 11.269], [3.001, 4.27, 11.256], [-2.146, 4.282, 11.273], [-0.504, 5.464, 11.679], [-5.621, 5.473, 11.665], [4.657, 5.446, 11.648], [-3.344, 8.082, 12.048], [1.757, 2.867, 12.044], [-3.376, 2.852, 12.042], [-1.696, 6.874, 12.548], [-6.82, 6.902, 12.49], [-1.691, 1.647, 12.456], [-4.838, 9.226, 12.958], [0.254, 4.015, 12.988], [-4.859, 4.008, 12.98], [-4.43, 6.604, 13.478], [0.7, 1.341, 13.476], [0.675, 6.596, 13.551], [-2.46, 8.894, 13.938], [2.63, 3.677, 13.894], [-2.506, 3.61, 13.911], [-0.916, 7.688, 14.45], [-6.013, 7.792, 14.321], [-0.96, 2.37, 14.337], [-8.706, 5.128, 14.697], [1.397, 5.03, 14.714], [-3.659, 5.069, 14.624], [-1.962, 6.107, 15.238], [-7.059, 6.321, 15.231], [3.12, 6.125, 15.199], [-5.121, 3.996, 15.501], [-5.065, 9.226, 15.434], [0.085, 3.656, 15.486], [-0.973, 7.699, 17.497], [3.006, 10.565, 17.24], [1.787, 8.115, 17.448], [-2.586, 9.675, 17.456], [-3.77, 7.285, 17.412], [0.176, 10.081, 17.371], [-5.332, 9.3, 17.418], [-1.474, 12.06, 17.214], [-6.927, 11.328, 17.272], [-8.067, 8.922, 17.459], [-4.145, 11.715, 17.376], [-9.624, 10.975, 17.37], [-5.657, 13.786, 17.394], [0.327, 8.585, 19.604], [-0.884, 6.184, 19.603], [3.114, 9.04, 19.49], [-1.257, 10.6, 19.57], [-2.486, 8.172, 19.603], [1.464, 10.988, 19.521], [-4.052, 10.203, 19.578], [-5.268, 7.753, 19.512], [-5.638, 12.22, 19.527], [-6.775, 9.81, 19.539], [-2.841, 12.604, 19.583], [-8.344, 11.818, 19.564], [-9.545, 9.406, 19.6], [1.599, 9.478, 21.725], [0.415, 7.064, 21.725], [-0.769, 4.649, 21.725], [0.02, 11.491, 21.725], [-1.164, 9.076, 21.725], [-2.348, 6.661, 21.725], [-2.742, 11.088, 21.725], [-3.926, 8.674, 21.725], [-4.321, 13.101, 21.725], [-5.505, 10.686, 21.725], [-6.689, 8.271, 21.725], [-7.084, 12.698, 21.725], [-8.268, 10.284, 21.725], [-1.032, 7.6, 23.912], [2.915, 10.418, 23.912], [1.731, 8.003, 23.912], [-2.611, 9.613, 23.912], [-3.795, 7.198, 23.912], [0.152, 10.015, 23.912], [-5.373, 9.21, 23.912], [-1.427, 12.028, 23.912], [-6.952, 11.223, 23.912], [-8.136, 8.808, 23.912], [-4.189, 11.625, 23.912], [-9.715, 10.82, 23.912], [-5.768, 13.638, 23.912]]}, "structure_relaxed_by_DFT": {"cell_angstrom": [[5.131, 5.232, 0.0], [-10.261, 5.232, 0.0], [0.0, 0.0, 29.412]], "elements": ["O", "O", "O", "O", "O", "O", "Zr", "Zr", "Zr", "Zr", "Zr", "Zr", "O", "O", "O", "O", "O", "O", "O", "O", "O", "O", "O", "O", "Zr", "Zr", "Zr", "Zr", "Zr", "Zr", "O", "O", "O", "O", "O", "O", "O", "O", "O", "O", "O", "O", "Zr", "Zr", "Zr", "Zr", "Zr", "Zr", "O", "O", "O", "O", "O", "O", "O", "O", "O", "O", "O", "O", "Zr", "Zr", "Zr", "Zr", "Zr", "Zr", "O", "O", "O", "O", "O", "O", "Rh", "Rh", "Rh", "Rh", "Rh", "Rh", "Rh", "Rh", "Rh", "Rh", "Rh", "Rh", "Rh", "Rh", "Rh", "Rh", "Rh", "Rh", "Rh", "Rh", "Rh", "Rh", "Rh", "Rh", "Rh", "Rh", "Rh", "Rh", "Rh", "Rh", "Rh", "Rh", "Rh", "Rh", "Rh", "Rh", "Rh", "Rh", "Rh", "Rh", "Rh", "Rh", "Rh", "Rh", "Rh", "Rh", "Rh", "Rh", "Rh", "Rh", "Rh", "Rh"], "positions_angstrom": [[-3.629, 6.755, 5.5], [-8.759, 6.755, 5.5], [1.502, 6.755, 5.5], [-6.431, 4.196, 5.853], [3.831, 4.196, 5.853], [-1.3, 4.196, 5.853], [-4.851, 5.473, 6.418], [-9.981, 5.473, 6.418], [0.28, 5.473, 6.418], [-2.474, 8.018, 6.655], [2.656, 2.786, 6.655], [-2.474, 2.786, 6.655], [-0.965, 6.784, 7.164], [-6.096, 6.784, 7.164], [-0.965, 1.551, 7.164], [-4.058, 9.145, 7.59], [1.073, 3.913, 7.59], [-4.058, 3.913, 7.59], [-3.7, 6.456, 8.071], [-8.831, 6.456, 8.071], [1.43, 6.456, 8.071], [-6.849, 3.55, 8.598], [3.413, 3.55, 8.598], [-1.718, 3.55, 8.598], [-0.045, 7.626, 9.004], [-5.176, 7.626, 9.004], [-0.045, 2.394, 9.004], [-8.047, 4.996, 9.369], [2.214, 4.996, 9.369], [-2.917, 4.996, 9.369], [-1.259, 6.177, 9.763], [-6.39, 6.177, 9.763], [-1.259, 0.945, 9.763], [-4.507, 9.114, 10.402], [0.624, 3.881, 10.402], [-4.507, 3.881, 10.402], [-4.047, 6.571, 10.715], [1.084, 1.334, 10.711], [1.071, 6.561, 10.724], [-7.258, 4.28, 11.255], [3.003, 4.269, 11.243], [-2.142, 4.276, 11.257], [-0.497, 5.458, 11.679], [-5.621, 5.479, 11.672], [4.656, 5.449, 11.655], [-3.343, 8.083, 12.047], [1.763, 2.861, 12.048], [-3.378, 2.848, 12.042], [-1.704, 6.872, 12.501], [-6.828, 6.9, 12.464], [-1.701, 1.642, 12.432], [-4.838, 9.234, 12.936], [0.255, 4.012, 12.964], [-4.87, 4.018, 12.966], [-4.43, 6.609, 13.451], [0.702, 1.352, 13.452], [0.671, 6.589, 13.496], [-2.466, 8.88, 13.926], [2.626, 3.665, 13.888], [-2.521, 3.599, 13.89], [-0.932, 7.659, 14.419], [-5.992, 7.817, 14.317], [-0.958, 2.385, 14.321], [-8.667, 5.156, 14.684], [1.404, 5.038, 14.691], [-3.685, 5.051, 14.603], [-1.987, 6.07, 15.168], [-6.984, 6.294, 15.179], [3.109, 6.14, 15.164], [-5.062, 3.87, 15.503], [-5.06, 9.267, 15.398], [0.027, 3.719, 15.438], [-0.993, 7.718, 17.419], [2.997, 10.57, 17.18], [1.799, 8.123, 17.4], [-2.597, 9.696, 17.413], [-3.744, 7.294, 17.379], [0.197, 10.104, 17.325], [-5.318, 9.304, 17.367], [-1.461, 12.08, 17.176], [-6.919, 11.336, 17.229], [-8.074, 8.926, 17.408], [-4.138, 11.724, 17.337], [-9.627, 10.985, 17.352], [-5.657, 13.784, 17.339], [0.32, 8.588, 19.559], [-0.885, 6.18, 19.536], [3.097, 9.034, 19.458], [-1.258, 10.602, 19.527], [-2.474, 8.181, 19.557], [1.47, 11.001, 19.489], [-4.048, 10.211, 19.541], [-5.257, 7.762, 19.47], [-5.633, 12.224, 19.475], [-6.777, 9.815, 19.499], [-2.833, 12.618, 19.526], [-8.342, 11.83, 19.519], [-9.541, 9.407, 19.55], [1.591, 9.479, 21.671], [0.407, 7.064, 21.671], [-0.777, 4.649, 21.671], [0.012, 11.492, 21.671], [-1.172, 9.077, 21.671], [-2.356, 6.662, 21.671], [-2.75, 11.089, 21.671], [-3.934, 8.674, 21.671], [-4.329, 13.102, 21.671], [-5.513, 10.687, 21.671], [-6.697, 8.272, 21.671], [-7.092, 12.699, 21.671], [-8.276, 10.284, 21.671], [-1.04, 7.601, 23.858], [2.907, 10.418, 23.858], [1.723, 8.004, 23.858], [-2.619, 9.614, 23.858], [-3.803, 7.199, 23.858], [0.144, 10.016, 23.858], [-5.381, 9.211, 23.858], [-1.435, 12.028, 23.858], [-6.96, 11.224, 23.858], [-8.144, 8.808, 23.858], [-4.197, 11.626, 23.858], [-9.723, 10.821, 23.858], [-5.776, 13.638, 23.858]]}, "run_times": ["search of a film's placings with PET-MAD (124 atoms): 85 s on 16 vCPUs (Intel Xeon).", "r²SCAN+rVV10 relaxation of a slab, 5 runs (52 to 124 atoms): 30 to 420 s each on 16 vCPUs (AMD EPYC, Intel Xeon).", "r²SCAN+rVV10 levels of a slab (124 atoms): 122 s on 16 vCPUs (AMD EPYC)."]}